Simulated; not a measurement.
{"series": "P on Al's site in AlAs, at each charge, as a scatterer of heat", "what_changes": "the charge", "about": "These values are gathered from the members' own records, and the series may have further members that aren't given here. A pair of members is compared in the methods that have both. The methods disagree on it if two put it in opposite orders, each by more than any stated margin, and it's otherwise too close to tell if one is within that margin. Signs are counted likewise. A percentage is null where the mean size is within the margin. Agreement between methods doesn't show that they're right.", "quantities": [{"quantity": "the thermal resistivity that 1e20 defects per cm³ add at 300 K, in m K/kW", "methods_and_checks": ["Each value is from VASP's force constants in that method, our T-matrix for one defect, and phono3py's Boltzmann equation, with our own sum over the three lowest branches. HSE06 and PBEsol take part of their force constants from r²SCAN, so the three aren't independent. Scattering by free carriers is left out, and for dopants that give them the measured added resistivity is typically four times r²SCAN's. For other impurities r²SCAN's is typically off by a factor of 1.6, either way. Both missed our pass mark of 1.5. Defects nearly always lower the conductivity, so the tally of signs says little here."], "members": [{"member": "a charge of +2", "r²SCAN": 6.97, "HSE06": 6.82, "PBEsol": 7.32}, {"member": "a charge of 0", "note": "It's rough in HSE06 and PBEsol, for a reason that its own record gives.", "r²SCAN": 28.6, "HSE06": 31.2, "PBEsol": 28.9}], "agreement": {"all methods": {"on_each_member's_sign": {"agree": 2, "disagree": 0}, "on_each_pair's_order": {"agree": 1, "disagree": 0}}, "HSE06 against r²SCAN": {"on_each_member's_sign": {"agree": 2, "disagree": 0}, "on_each_pair's_order": {"agree": 1, "disagree": 0}, "mean_difference": 1.22, "mean_absolute_difference_as_percent_of_the_mean_size": 7.7, "mean_absolute_difference_in_changes_between_members_as_percent_of_their_mean_size": 12.7}, "PBEsol against r²SCAN": {"on_each_member's_sign": {"agree": 2, "disagree": 0}, "on_each_pair's_order": {"agree": 1, "disagree": 0}, "mean_difference": 0.325, "mean_absolute_difference_as_percent_of_the_mean_size": 1.8, "mean_absolute_difference_in_changes_between_members_as_percent_of_their_mean_size": 0.2}}}, {"quantity": "the fall in the conductivity, as a mean over directions, at 300 K with 1e20 defects per cm³, in per cent", "methods_and_checks": ["Each value is from VASP's force constants in that method, our T-matrix for one defect, and phono3py's Boltzmann equation, with our own sum over the three lowest branches. HSE06 and PBEsol take part of their force constants from r²SCAN, so the three aren't independent. Scattering by free carriers is left out, and for dopants that give them the measured added resistivity is typically four times r²SCAN's. For other impurities r²SCAN's is typically off by a factor of 1.6, either way. Both missed our pass mark of 1.5. Defects nearly always lower the conductivity, so the tally of signs says little here."], "members": [{"member": "a charge of +2", "r²SCAN": 41.1, "HSE06": 40.4, "PBEsol": 34.1}, {"member": "a charge of 0", "note": "It's rough in HSE06 and PBEsol, for a reason that its own record gives.", "r²SCAN": 74.1, "HSE06": 75.6, "PBEsol": 67.1}], "agreement": {"margin": 1.0, "all methods": {"on_each_member's_sign": {"agree": 2, "disagree": 0}, "on_each_pair's_order": {"agree": 1, "disagree": 0}}, "HSE06 against r²SCAN": {"on_each_member's_sign": {"agree": 2, "disagree": 0}, "on_each_pair's_order": {"agree": 1, "disagree": 0}, "mean_difference": 0.4, "mean_absolute_difference_as_percent_of_the_mean_size": 1.9, "mean_absolute_difference_in_changes_between_members_as_percent_of_their_mean_size": 6.7}, "PBEsol against r²SCAN": {"on_each_member's_sign": {"agree": 2, "disagree": 0}, "on_each_pair's_order": {"agree": 1, "disagree": 0}, "mean_difference": -7.0, "mean_absolute_difference_as_percent_of_the_mean_size": 12.2, "mean_absolute_difference_in_changes_between_members_as_percent_of_their_mean_size": 0.0}}}, {"quantity": "the guest's mean stiffness against being moved alone, as a change in per cent from that of the atom that it replaces", "methods_and_checks": ["Each value is from VASP's force constants in that method, our T-matrix for one defect, and phono3py's Boltzmann equation, with our own sum over the three lowest branches. HSE06 and PBEsol take part of their force constants from r²SCAN, so the three aren't independent. Scattering by free carriers is left out, and for dopants that give them the measured added resistivity is typically four times r²SCAN's. For other impurities r²SCAN's is typically off by a factor of 1.6, either way. Both missed our pass mark of 1.5."], "members": [{"member": "a charge of +2", "r²SCAN": 13.0, "HSE06": 23.0, "PBEsol": 15.0}, {"member": "a charge of 0", "note": "It's rough in HSE06 and PBEsol, for a reason that its own record gives.", "r²SCAN": -28.0, "HSE06": -23.0, "PBEsol": -22.0}], "agreement": {"margin": 2.0, "all methods": {"on_each_member's_sign": {"agree": 2, "disagree": 0}, "on_each_pair's_order": {"agree": 1, "disagree": 0}}, "HSE06 against r²SCAN": {"on_each_member's_sign": {"agree": 2, "disagree": 0}, "on_each_pair's_order": {"agree": 1, "disagree": 0}, "mean_difference": 7.5, "mean_absolute_difference_as_percent_of_the_mean_size": 36.6, "mean_absolute_difference_in_changes_between_members_as_percent_of_their_mean_size": 12.2}, "PBEsol against r²SCAN": {"on_each_member's_sign": {"agree": 2, "disagree": 0}, "on_each_pair's_order": {"agree": 1, "disagree": 0}, "mean_difference": 4.0, "mean_absolute_difference_as_percent_of_the_mean_size": 19.5, "mean_absolute_difference_in_changes_between_members_as_percent_of_their_mean_size": 9.8}}}]}